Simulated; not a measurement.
{"formula": "CrB2", "space_group": "P6_3/mmc", "property": "surface energy and work function", "of": {"face": "(1 0 -1 2)", "termination": "Cr, with B at 0.26 Å beneath it as cut"}, "method": {"name": "r²SCAN on a slab", "program": "dft", "known_error": "In our r²SCAN tests on four faces of Fe and Ni, work functions were 0.25 to 1.0 eV too low, and Fe's mean surface energy matched measurement; other magnets' are untested."}, "notes": ["The slab was started in the crystal's magnetic order, and no other was tried at the face.", "The surface stress is rough: in our test on one face of a metal, it went from 0.8 to 1.9 N/m with the mesh and the thickness.", "The moments are sizes, for each element's outermost atoms, however deep those lie. Each is within a sphere whose radius is about 0.4 of its atom's shortest bond, so a change in that bond at the face changes the value by that alone.", "The slab is bare and stoichiometric. A learned potential (PET-OMat) chose its cut and starting positions, from which r²SCAN relaxed it. A reconstruction may have been missed, and no other thickness was tried.", "The remaining notes are on the crystal's structure and ground state.", "r²SCAN puts the magnetic metals Cr, Fe and Co too low in energy beside many of their compounds, so one that has been made can seem unstable, most of all where that element is among its competing phases."], "caution": "The crystal's structure or ground state is in some doubt; see the notes after the results.", "values": {"surface_energy_J_per_m2": 2.67, "work_function_eV": 4.53, "tensile_surface_stress_averaged_over_directions_N_per_m": -0.7, "outer_atoms_move_out_from_slab_middle_A": {"Cr": -0.23}, "moment_within_spheres_of_topmost_atoms_μB": {"Cr": 1.89}, "their_moment_within_spheres_in_the_crystal_μB": {"Cr": 0.31}}, "measured": ["Measured on CrB2 (P6/mmm): work function 3.36 eV.", "Measured on CrB2 (P6/mmm): work function 3.36 eV (probably effective work function, thermionic emission)."], "structure": {"cell": {"a": 2.904, "c": 12.737}, "sites": [["Cr", "4f", "1/3", "2/3", 0.639], ["B", "2b", 0, 0, 0.25], ["B", "2c", "1/3", "2/3", 0.25], ["B", "4f", "1/3", "2/3", 0.025]], "relaxed_in": "r²SCAN", "starting_structure": "a guess, made by putting other elements into another crystal's structure, and relaxing or resizing it with learned potentials", "slab": {"atoms": 72, "thickness_A": 14.0, "surface_cell": {"a": 2.9, "b": 13.7, "gamma": 90.0}}}, "ground_state": {"method": "r²SCAN", "program": "dft", "energy_above_hull_meV_per_atom": 11, "magnetic_order": "antiferromagnetic", "kind_of_order_is_decided_in_this_method": false}, "notes_on_the_results": {"notes": ["The cut breaks 40.3 Cr–B (2.19 to 2.22 Å), 25.2 Cr–Cr (2.83 to 2.91 Å) and 10.1 B–B (1.68 to 1.79 Å) bonds per nm², for the two new faces together.", "The remaining notes are on the crystal's structure and ground state.", "The crystal lies 11 meV per atom above another structure of this formula, a measured one (COD 1510641) in space group P6/mmm.", "The magnetic order is undecided, since the lowest states are too close to rank with confidence. DFT often gives a metal weak moments that the real one lacks, so this one's may not be real."]}, "run_times": {"this_property": ["The learned potential PET-OMat, first guess at the structure, which DFT may not use (24 atoms): 10 s on 4 vCPUs (AMD EPYC).", "The learned potential PET-OMat, screening and relaxations of candidate slabs, 5 runs: from 49 s (at most 96 atoms, 1 face) to 5.0 min (at most 200 atoms, 7 faces) on 16 vCPUs, summing to 11 min.", "r²SCAN relaxation in a fixed cell, 4 runs (spin-polarised, cell with vacuum): from 35 s (24 atoms, 104 k-points, 5 steps) to 2.7 min (72 atoms, 39 k-points, 6 steps) on 16 vCPUs (AMD EPYC), summing to 6.1 min.", "r²SCAN single point, 7 runs (spin-polarised): from 29 s (24 atoms, 1,235 k-points) to 2.9 min (72 atoms, 76 k-points, cell with vacuum) on 16 vCPUs (AMD EPYC), summing to 8.4 min.", "Together these used 6.7 vCPU-hours.", "These runs were for 4 cuts of its faces together."]}}